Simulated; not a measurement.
{"formula": "Ti2InN", "space_group": "P6_3/mmc", "property": "phonon-limited electrical resistivity", "method": {"name": "Harmonic phonons and their coupling to the electrons by linear response in r²SCAN, without spin–orbit coupling, and then the Boltzmann equation, whose result our own script scales to the converged plasma energy", "program": "dft", "known_error": "In our tests it gave 0.35 to 1.6 times the measured resistivities of 37 compounds, and typically 0.85 times."}, "notes": ["The mesh of phonons stands for a supercell 12 Å wide. The electrons' smearing of 0.4 eV, with which the phonons were calculated, can hide a weak charge-density wave. For the sums over the Fermi surface, the phonons and their coupling were interpolated onto a much denser mesh.", "The resistivity that is given without an axis is the inverse of the conductivity's mean over directions, the mean free path is a mean too, and the plasma energy a root mean square.", "Spin fluctuations are left out, and if they are strong here they would add to the resistivity.", "In our tests on 20 superconductors, λ in r²SCAN was typically 1.5 times the value inferred from experiment."], "caution": "Some of these results are doubtful; see the notes after them.", "structure": {"cell": {"a": 3.068, "c": 14.036}, "sites": [["Ti", "4f", "1/3", "2/3", 0.5797], ["In", "2c", "1/3", "2/3", 0.25], ["N", "2a", 0, 0, 0]], "relaxed_in": "r²SCAN", "starting_structure": "a calculated one from the Materials Project"}, "values": {"resistivity_300K_microohm_cm": 34, "resistivity_by_axis_300K_microohm_cm": {"a": 33, "c": 36}, "resistivity_rise_300K_percent_per_K": 0.42, "resistivity_77K_microohm_cm": 2.9, "resistivity_of_8nm_wire_along_best_of_three_axes_300K_microohm_cm": 54, "current_weighted_mean_free_path_300K_nm": 6.7, "drude_lifetime_300K_fs": 13, "electronic_thermal_conductivity_by_wiedemann_franz_300K_W_per_m_K": 22, "plasma_energy_eV": 3.4, "plasma_energy_by_axis_eV": {"a": 3.4, "c": 3.4}, "root_mean_square_fermi_speed_1e6_m_per_s": 0.34, "states_of_both_spins_at_fermi_level_per_eV_per_atom": 0.54, "electron_phonon_coupling_lambda": 0.44, "transport_electron_phonon_coupling": 0.38, "phonon_energy_below_which_half_of_the_transport_coupling_lies_meV": 30, "phonon_energy_below_which_half_of_the_resistivity_at_77K_lies_meV": 18}, "ground_state": {"method": "r²SCAN", "program": "dft", "energy_above_hull_meV_per_atom": 0, "magnetic_order": "none"}, "notes_on_the_results": {"notes": ["In μΩ cm, the resistivity is 1207 times the transport coupling, λ_tr, over the square of the plasma energy in eV, times 0.86 for how fully 300 K excites the phonons, and times 0.97 for the rest: the current favours the states that scatter least, and the bands change within kT of the Fermi level. The rise with temperature and the value at 77 K are by Ziman's formula, which at 77 K lay 10 to 80% above the full Boltzmann equation in our tests.", "The wire is a square one along c, the best of three directions at right angles, whose walls scatter every electron diffusely. Wires in other directions may differ: in our two tests on cubic metals, they gave up to 7% more in NiAl, and about twice as much in ReO₃.", "The mean free path isn't scaled to the converged plasma energy, and its convergence with the mesh for the Fermi surface wasn't checked. With an eighth of the points on the mesh for the Fermi surface, the resistivity comes out within 1%, and changes by up to 2% along single directions, and the wire's differs by 5%. The full mesh's density of states is within 3% of the converged one. The phonons' own mesh wasn't refined. At q = (0, 0, 0.5) and q = (0.5, 0, 0.5) in the reciprocal axes of the cell that is given, where a distortion would double the primitive cell, the phonons are merely interpolated, so an instability there could be missed."]}, "run_times": {"this_property": ["r²SCAN single point, 2 runs (8 atoms): 6 s (128 k-points) and 14 s (1,024 k-points) on 4 vCPUs (AMD EPYC).", "r²SCAN relaxation (8 atoms, 432 k-points, 5 steps): 16 s on 4 vCPUs (AMD EPYC).", "r²SCAN DFPT electron–phonon coupling with its ground state, Boltzmann resistivity and Eliashberg equations (8 atoms, 432 k-points, 16-point q-mesh, 8,192-point fine k- and q-mesh): 41 min on 60 vCPUs (Intel Xeon).", "Together these used 41 vCPU-hours."]}}